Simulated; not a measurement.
{"formula": "CaBr2·6H2O", "space_group": "P321", "property": "point defect", "of": {"defect": "Cl on O's site", "site": ["O", "3e", 0.3015, 0, 0]}, "method": {"name": "r²SCAN+rVV10 supercell at one k-point, searched from several starting structures in PBEsol, relaxed in VASP, given its energies by single points in our DFT code, corrected for its size, and set against HSE06's band edges", "program": "VASP 6.6.1 for the supercells' structures, with our DFT code for their energies, our DFT code for the band edges and the permittivity, and pydefect 0.10.1 for the correction", "known_error": "Twenty donors' levels were 0.15 eV from measured ones on average, but the seven deeper than 0.1 eV were 0.4 off and the worst 1.4; formation energies were 0.5 eV off for Schottky and Frenkel pairs, nearly all in halides, and a like calculation of neutral oxygen vacancies was 0.8 eV off. All those tests but the oxygen vacancies' had VASP's energies for the supercells, and not our DFT code's. The cells weren't relaxed again in our DFT code, which would usually change the energies only slightly."}, "notes": ["Charges from +1 to −1 were calculated, in a supercell of 126 atoms whose images lie 11.2 Å apart. There, at one mean-value k-point, away from Γ, VASP relaxed twelve defect structures with PBEsol, and then, with r²SCAN+rVV10, the best at each charge that the defect held. A relaxation stops, often at its first step in the second functional, once it is predicted to gain under 4 meV more in the first or 8 meV in the second, and that gain is counted. One that runs out of steps may have up to 50 meV left. The size correction (after Kumagai and Oba) uses a static permittivity of 5.4 to 9.3 by axis. Of two sites it is on the one that is lowest at a charge of +1, by 0.31 eV in PBEsol. Its other charges were started only there, and on another site its levels may differ.", "The remaining notes are on the crystal's structure and ground state.", "The gap in r²SCAN+rVV10 is typically 20 to 30% too narrow, by our tests."], "caution": "Some of these results are doubtful; see the notes after them.", "values": {"host_band_gap_eV": 5.37, "stable_charges": [1, -1], "transition_levels": [{"charges": "+1/-1", "above_valence_band_eV": 1.97, "below_conduction_band_eV": 3.4}], "formation_energy_with_fermi_level_at_valence_band_top_eV": {"+1": 1.27, "0": 4.13, "-1": 5.2}, "formation_energy_with_fermi_level_in_mid_gap_eV": 2.52, "growth_for_these_energies": {"favours_the_defect": "most", "chemical_potentials_from_elements_at_0_K_eV": {"Cl": -1.79, "O": -1.78}, "in_equilibrium_with": ["Br₂ gas at 1000 K and 1 bar", "H₂ gas at 1000 K and 1 bar", "solid Ca(OH)Cl·4H₂O (structure by analogy)"]}}, "structure": {"cell": {"a": 8.053, "c": 3.903}, "sites": [["Ca", "1a", 0, 0, 0], ["O", "3e", 0.3015, 0, 0], ["O", "3f", 0.7952, 0, 0.5], ["H", "6g", 0.0968, 0.4229, 0.0984], ["H", "6g", 0.1097, 0.7759, 0.5286], ["Br", "2d", "1/3", "2/3", 0.4447]], "relaxed_in": "r²SCAN+rVV10", "starting_structure": "a measured one from the Crystallography Open Database"}, "ground_state": {"method": "r²SCAN+rVV10", "program": "our DFT code", "energy_above_hull_meV_per_atom": 0, "magnetic_order": "none"}, "notes_on_the_results": {"notes": ["Aligned by the mean electrostatic potential, HSE06's valence-band top lies 0.44 eV below r²SCAN+rVV10's, and its conduction-band bottom 0.38 eV above r²SCAN+rVV10's, whose gap is 4.54 eV with the supercell's settings. Unless it is said below, a deep level stays put while those edges move, so its depth changes by that edge's shift.", "The formation energies and levels are from single points in our DFT code with r²SCAN+rVV10, at the same k-point, on the structures that VASP relaxed: the perfect cell's and the defect's at charges of +1, 0 and −1. The elements' energies are our DFT code's too, as the chemical potentials are. The structures, the spins and the orbitals that decide which states count are VASP's. So are r²SCAN's own gap and band edges above.", "The level (+1/−1) takes more than one electron at once (negative U), and there the charge 0 lies 0.90 eV higher.", "At a charge of +1, it has 2 H at 1.63 to 1.70 Å, where O had 2 H at 0.97 Å, and lies 0.3 Å off the site, and 2 H atoms have moved 0.9 Å away from the defect's site. At a charge of −1, it has 6 H at 2.17 to 2.70 Å and 1 Ca at 2.71 Å, where O had 2 H at 0.97 Å and 1 Ca at 2.43 Å, and 2 H atoms have moved 2.0 to 2.1 Å away from the defect's site.", "At a charge of −1 at least one starting structure didn't settle, or rearranged the whole cell, and is left out.", "Br₂, Cl₂, H₂ and O₂ are taken as no richer than at 1000 K and 1 bar, and all else is at 0 K. With the Fermi level less than 0.17 eV below the conduction-band bottom its energy is below zero, so it would form until it had pushed the Fermi level back. The supercell's shape and volume were held, and the strain around this Cl reaches its images, so the formation energies may be too high or too low.", "Only the nearest neighbours are listed, so longer bonds may be left out. HSE06 often makes so wide a gap too narrow, by a few tenths of an eV or, in the widest, by over 2 eV, so levels may lie further from one edge or both than is given, and one just inside the true gap may be missed. The edges' error also passes into the formation energies of charged states, and of those with a shallow or localised carrier.", "The remaining notes are on the crystal's structure and ground state.", "Its volume ends 5% smaller than in the measured structure from which it began. The calculation leaves out thermal and zero-point expansion."]}, "run_times": {"this_property": ["Our DFT code, r²SCAN single point, 2 runs (21 atoms): 8 s (45 k-points) and 10 s (250 k-points) on 4 vCPUs (AMD EPYC).", "Our DFT code, r²SCAN single point with band energies (21 atoms, 45 k-points, bands at 71 k-points): 7 s on 16 vCPUs (AMD EPYC).", "Our DFT code, r²SCAN single point with band energies (21 atoms, 45 k-points, bands at 4 k-points): 9 s on 4 vCPUs (AMD EPYC).", "Our DFT code, HSE06 single point (21 atoms, 36 k-points): 20 s on 16 vCPUs (Intel Xeon).", "Our DFT code, r²SCAN single point with band energies (21 atoms, 128 k-points, bands at 4 k-points): 12 s on 4 vCPUs (AMD EPYC).", "Our DFT code, r²SCAN DFPT Γ-point phonons, permittivity and Born charges with their ground state (21 atoms, 45 k-points, further k-points of its own for the field's response): 29 s on 16 vCPUs (AMD EPYC).", "pydefect, finite-size charge corrections, 14 runs: 2 to 4 s each on 4 vCPUs, summing to 41 s.", "Our DFT code, r²SCAN+rVV10 single point, 4 runs (126 atoms, 1 k-point): from 24 s (charged cell) to 59 s (spin-polarised) on 4 vCPUs (Intel Xeon), summing to 2.3 min.", "Our DFT code, r²SCAN+rVV10 single point with band energies (21 atoms, 128 k-points, bands at 4 k-points): 12 s on 4 vCPUs (Intel Xeon).", "Its runs, timed or not, include those on the perfect crystal, and any on an element, but not those behind its hull of competing phases."]}}